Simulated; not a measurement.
{"series": "On the (110) face of a rutile dioxide, a metal atom takes 2 OCH₃", "what_changes": "the compound", "about": "These values are gathered from the members' own records, and the series may have further members that aren't given here. A pair of members is compared in the methods that have both. The methods disagree on it if two put it in opposite orders, each by more than any stated margin, and it's otherwise too close to tell if one is within that margin. Signs are counted likewise. A percentage is null where the mean size is within the margin. Agreement between methods doesn't show that they're right.", "quantities": [{"quantity": "the energy to take up the last ligand from its acid, in eV", "methods_and_checks": ["A model of a step in thermal atomic layer etching. Materials and reagents are varied systematically, so this pair needn't be a known or workable etch. Each value is the energy of its equation's right side less the left, so a large positive one is a very unfavourable step. What isn't in square brackets is a gas. Each gas is the one written molecule, though some would condense or form dimers, as those of Al and Ga do strongly. Plane-wave PAW DFT, with no zero-point terms. Learned potentials proposed the structures, r²SCAN+rVV10 converged them, and any other method is a single point on those. RPBE has no dispersion term, so can put a state that dispersion binds, as it does a large adsorbed molecule, far too high. This sort missed our check against whether acetylacetone etches oxide powders continuously, a little or not at all, which tests only an order. Over 9 cases, the energy of an atom's whole removal from one flat face in r²SCAN+rVV10 put 7 of 20 like pairs (35%) in the measured order, where the mark was 75% and chance gives 50%. So these energies alone don't tell which oxides an acid etches. No other acid was tested. Split afterwards, 4 of 6 pairs of one valence were right, but only 3 of the other 14. The likely reason is that these energies lack the entropy of the gas that is used up, and so favour a metal that takes more ligands. With two or more ligands on the atom, one search alone can miss a far lower form. "], "members": [{"member": "SnO₂", "note": "[Sn with 1 OCH₃, 1 H] + CH₃OH → [Sn with 2 OCH₃, 2 H]. With 2 OCH₃, 1 of the surface's own O has changed site. That state's energy includes this, on which the methods can differ much. By a learned potential, the surface with 2 OCH₃ on its Sn atom and 2 H on its O atoms is metastable by about 1.6 eV. Its own record lists a doubt.", "r²SCAN+rVV10": -0.16, "HSE06-D3(BJ)": -0.03, "rev-vdW-DF2": 0.09, "ωB97M-V": -0.18}, {"member": "TiO₂", "note": "[Ti with 1 OCH₃, 1 H] + CH₃OH → [Ti with 2 OCH₃, 2 H]. With 2 OCH₃, 1 of the surface's own O has changed site. That state's energy includes this, on which the methods can differ much. By a learned potential, the surface with 2 OCH₃ on its Ti atom and 2 H on its O atoms is metastable by about 1.1 eV. Its own record lists a doubt.", "r²SCAN+rVV10": -0.19, "HSE06-D3(BJ)": -0.11, "rev-vdW-DF2": -0.04, "RPBE": 0.9, "ωB97M-V": -0.19}]}]}